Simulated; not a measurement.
{"formula": "Fe3O4", "space_group": "Fd-3m", "property": "the optical frequencies, with the atoms that move in each", "method": {"name": "lattice dynamics at Γ, starting from the crystal as relaxed in BLYP", "program": "our DFT code", "run_in": "BLYP", "as_run": ["Our DFT code calculated the vibrations at Γ by perturbation theory in BLYP, for the relaxed crystal, in its magnetic order."], "in_general": "The harmonic frequencies at the zone centre of the primitive cell are calculated in the ground state's own method and magnetic order, for a metal or an insulator. They leave out the longitudinal shift, anharmonicity and the rest of the zone, so they can't show that a crystal is stable. Against 15 or more crystals' measurements, r²SCAN's and HSE06's highest frequency was typically 2 or 3% off, more if soft. Our DFT code gives the force constants, or VASP the forces on displaced atoms, from which our own scripts take them. The scripts impose the crystal's symmetry and the acoustic sum rule, and find the modes.", "caveats": ["The ground state's runs didn't search the filling of the open d or f shell, so a state of lower energy, perhaps with a gap, may have been missed."]}, "notes": ["Our DFT code calculated the vibrations at Γ by perturbation theory in BLYP, for the relaxed crystal, in its magnetic order."], "structure": {"origin_choice": 2, "cell": {"a": 8.479}, "sites": [["Fe", "8a", 0.125, 0.125, 0.125], ["Fe", "16d", 0.5, 0.5, 0.5], ["O", "32e", 0.2545, 0.2545, 0.2545]], "relaxed_in": "BLYP", "starting_structure": "a measured one from the Crystallography Open Database"}, "values": {"lowest_optical_vibration_at_Γ_in_cm⁻¹": 130, "highest_vibration_at_Γ_without_the_longitudinal_shift_in_cm⁻¹": 577}, "notes_on_the_results": {"notes": ["Optical vibrations at Γ in cm⁻¹, each with the element that has the largest share of its kinetic energy: 130 (×3, 96% Fe), 164 (×3, 92% Fe), 166 (×2, 100% Fe), 193 (×3, 76% Fe), 244 (×2, 100% O), 253 (×3, 100% O), 285 (98% Fe), 295 (×3, 76% O), 314 (×3, 99% Fe), 326 (×3, 96% O), 390 (×3, 86% O), 413 (×2, 100% O), 491 (×3, 90% O), 501 (×3, 88% O), 569 (100% O), 577 (98% O).", "Each element's frequency in cm⁻¹, if one of its atoms moved in every primitive cell, all in step, with the other atoms held, as a root mean square over sites and directions: Fe 230 and O 385. The root mean square of all the frequencies at Γ, with the three acoustic ones as zero, is 327 cm⁻¹."]}, "run_times": {"this_calculation": ["Our DFT code, BLYP DFPT Γ-point phonons with their ground state (14 atoms, 9×9×9 k-mesh, spin-polarised): 10 min on 16 vCPUs (AMD EPYC)."]}}